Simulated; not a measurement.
{"formula": "KNa2RhF8", "space_group": "P2/m", "property": "relaxed structure and formation energy", "method": {"name": "r²SCAN", "program": "dft", "known_error": "On oxides and halides in our tests, it missed measured formation enthalpies by 0.07 eV per atom and volumes by 1% on average. Its competing phases and elements may have used any of our builds. Put on one zero, their energies agreed within 0.13 meV per atom in nine of ten, but about one magnetic run in fifty ended in another state."}, "notes": ["A learned potential took the relaxation's first steps, and DFT finished it. No distortion of lower symmetry was looked for, except any that an order of spins or orbitals brings, so the crystal may be unstable against one.", "The hull is built from a list of measured and predicted phases of these elements, in the same method. Most of those were relaxed by a learned potential and then loosely by DFT, which in a few left the potential's cell as it was.", "In our tests the cohesive energies of 22 transition metals missed by 0.4 eV per atom on average, and a compound carries its elements' errors in proportion.", "The states at the Fermi level are averaged over about 0.1 eV.", "A label such as F1 counts that element's sites, in the structure's order.", "The formation energy is relative to bcc K, bcc Na, fcc Rh and F₂ molecules.", "Our list of phases has no other structure of this formula, so none was compared.", "Without a U, r²SCAN can turn an insulating oxide or halide with moments into a metal.", "The calculation leaves out spin–orbit coupling, which is strong on Rh, and can change or remove the moments, and with them the order and any gap.", "r²SCAN can give a metal moments that are too large, or that the real one lacks, and can choose the wrong order."], "values": {"formation_energy_eV_per_atom": -2.288, "energy_above_hull_meV_per_atom": 72, "cohesive_energy_eV_per_atom": 3.58, "band_gap_eV": 0.0, "states_at_fermi_level_per_eV_per_atom": 0.38, "unenhanced_sommerfeld_coefficient_mJ_per_K2_per_mol_of_atoms": 0.9, "density_g_per_cm3": 3.2, "volume_Å3_per_atom": 14.68, "magnetic_order": "ferromagnetic", "kind_of_order_is_decided_in_this_method": true, "net_moment_μB_per_formula_unit": 0.61, "dimensions_of_bonding": 3, "is_polar": false, "nearest_neighbours_Å": {"Rh–F": 1.89, "Na–F": 2.26, "K–F": 2.63}, "neighbours": {"K": "8 F (2 at 2.63, 4 at 2.72 and 2 at 2.82 Å)", "Na": "6 F (2 at 2.26, 2 at 2.27 and 2 at 2.37 Å)", "Rh": "6 F (2 at 1.89 and 4 at 1.91 Å) [RhF₆ octahedron, angles 87 to 93°]", "F1": "2 Na at 2.26 Å (119° apart) and 2 K at 2.63 and 2.82 Å", "F2": "1 Rh at 1.89 Å and 2 Na at 2.37 Å", "F3": "1 Rh at 1.91 Å, 1 Na at 2.27 Å and 1 K at 2.72 Å"}, "shortest_distances_of_other_pairs_Å": {"Na–Na": 3.64, "K–Rh": 3.77, "Na–Rh": 3.81, "K–Na": 3.87}, "lowest_mixture_of_other_formulas": [{"formula": "KRhF6", "space_group": "R-3", "share_of_atoms": 0.667, "formation_energy_eV_per_atom": -2.065, "structure_is_from": "the Materials Project"}, {"formula": "NaF", "space_group": "Fm-3m", "share_of_atoms": 0.333, "formation_energy_eV_per_atom": -2.951, "structure_is_from": "the Materials Project"}], "energy_above_that_mixture_meV_per_atom": 72}, "structure": {"cell": {"a": 4.837, "b": 7.531, "c": 4.84, "beta": 92.34}, "sites": [["K", "1a", 0, 0, 0], ["Na", "2l", 0.5, 0.2584, 0.5], ["Rh", "1b", 0, 0.5, 0], ["F", "2m", 0.4885, 0, 0.2607], ["F", "2n", 0.3223, 0.5, 0.2338], ["F", "4o", 0.1419, 0.3161, 0.7753]], "relaxed_in": "r²SCAN", "before_relaxation": {"source": "a calculated one from the Alexandria database", "space_group": "P2/m", "cell": {"a": 4.936, "b": 7.623, "c": 4.996, "beta": 92.42}, "sites": [["K", "1a", 0, 0, 0], ["Na", "2l", 0.5, 0.2542, 0.5], ["Rh", "1b", 0, 0.5, 0], ["F", "2m", 0.4817, 0, 0.2578], ["F", "2n", 0.3221, 0.5, 0.2331], ["F", "4o", 0.1416, 0.3169, 0.7777]]}}, "notes_on_the_results": {"notes": ["Through its 6 F, Na shares edges with 2 Na, and corners with 4 Rh. Through its 6 F, Rh shares corners with 8 Na. That count leaves out K."]}, "run_times": {"relaxation_and_ground_state": ["The learned potential PET-MAD, first guess at the structure, which DFT may not use (12 atoms): 14 s on 4 vCPUs (AMD EPYC).", "r²SCAN single point, 7 runs (12 atoms): from 15 s (96 k-points, light settings) to 36 s (60 k-points, spin-polarised) on 4 vCPUs (Intel Xeon), summing to 2.9 min.", "r²SCAN single point, 13 runs (spin-polarised): from 10 s (24 atoms, 48 k-points, light settings) to 6.0 min (48 atoms, 140 k-points) on 16 vCPUs, summing to 13 min.", "r²SCAN relaxation, 4 runs (spin-polarised): from 17 s (12 atoms, 216 k-points, 7 steps) to 4.1 min (48 atoms, 75 k-points, 11 steps) on 16 vCPUs, summing to 7.9 min.", "r²SCAN single point with band energies, 2 runs (12 atoms, 500 k-points, spin-polarised): 19 s (bands at 374 k-points) and 40 s (bands at 10 k-points) on 16 vCPUs.", "Together these used 5.9 vCPU-hours."]}}